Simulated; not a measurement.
{"formula": "FeNi3", "space_group": "C2/m", "property": "Bader charges", "method": {"name": "r²SCAN, with Bader's analysis of the density", "program": "our DFT code", "known_error": "In our tests on over 100 crystals, our DFT code's and VASP's mean charges of an element differed by 0.01 e in the median, and by about 0.3 e at most, in perchlorates, where our DFT code's match a calculation with all the electrons."}, "notes": ["A Bader charge is not an oxidation state: in a salt it's usually smaller, and in an alloy it also counts how the atoms share the space.", "Our own script averages the atoms' charges, and gives any maximum of the density on a bond between two like atoms of a non-metal or metalloid to those atoms.", "Electrons between the atoms, as in an electride, count as an atom's unless the density has a maximum there.", "The remaining notes are on the crystal's structure and ground state.", "r²SCAN puts the magnetic metals Cr, Fe and Co too low in energy beside many of their compounds, so one that has been made can seem unstable, most of all where that element is among its competing phases.", "r²SCAN can give a metal moments that are too large, or that the real one lacks, and can choose the wrong order."], "values": {"mean_charges_e": {"Fe": 0.4, "Ni": -0.13}, "mean_basin_volumes_Å3": {"Fe": 10.4, "Ni": 11.0}}, "structure": {"cell": {"a": 8.225, "b": 2.484, "c": 4.32, "beta": 99.79}, "sites": [["Fe", "2a", 0, 0, 0], ["Ni", "2d", 0, 0.5, 0.5], ["Ni", "4i", 0.2495, 0, 0.7445]], "relaxed_in": "r²SCAN", "starting_structure": "a calculated one from the Alexandria database"}, "ground_state": {"method": "r²SCAN", "program": "our DFT code", "energy_above_hull_meV_per_atom": 83, "magnetic_order": "ferromagnetic"}, "notes_on_the_results": {"notes": ["The remaining notes are on the crystal's structure and ground state.", "The crystal lies 83 meV per atom above another structure of this formula, a measured one (COD 9013941) in space group Pm-3m."]}, "run_times": {"this_property": ["Our DFT code, r²SCAN single point with Bader charges (4 atoms, 5,184 k-points, spin-polarised): 66 s on 16 vCPUs (AMD EPYC)."]}}